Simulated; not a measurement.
{"formula": "Sc5Ir4Cu", "space_group": "P4/mmm", "property": "Bader charges", "method": {"name": "r²SCAN, with Bader's analysis of the density", "program": "our DFT code", "known_error": "In our tests on over 100 crystals, our DFT code's and VASP's mean charges of an element differed by 0.01 e in the median, and by about 0.3 e at most, in perchlorates, where our DFT code's match a calculation with all the electrons."}, "notes": ["Sites are numbered by element in the order of the structure's list, and are given only where an element's atoms differ by 0.05 e or more.", "A Bader charge is not an oxidation state: in a salt it's usually smaller, and in an alloy it also counts how the atoms share the space.", "Our own script averages the atoms' charges, and gives any maximum of the density on a bond between two like atoms of a non-metal or metalloid to those atoms.", "Electrons between the atoms, as in an electride, count as an atom's unless the density has a maximum there.", "The values leave out spin–orbit coupling."], "structure": {"cell": {"a": 3.174, "c": 16.556}, "sites": [["Sc", "1a", 0, 0, 0], ["Sc", "2g", 0, 0, 0.1982], ["Sc", "2g", 0, 0, 0.397], ["Ir", "2h", 0.5, 0.5, 0.0992], ["Ir", "2h", 0.5, 0.5, 0.2991], ["Cu", "1d", 0.5, 0.5, 0.5]], "relaxed_in": "r²SCAN", "starting_structure": "a calculated one from the Alexandria database"}, "values": {"mean_charges_e": {"Sc": 1.61, "Ir": -1.71, "Cu": -1.22}, "charges_of_unlike_sites_e": {"Ir1": -1.66, "Ir2": -1.76}, "mean_basin_volumes_Å3": {"Sc": 9.8, "Ir": 24.1, "Cu": 21.0}}, "ground_state": {"method": "r²SCAN", "program": "our DFT code", "energy_above_hull_meV_per_atom": 6, "magnetic_order": "none"}, "run_times": {"this_property": ["Our DFT code, r²SCAN single point with Bader charges (10 atoms, 484 k-points): 25 s on 4 vCPUs (AMD EPYC)."]}}